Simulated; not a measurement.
{"material": "Ru₂Si on F-terminated diamond(110)", "family": "contacts to diamond", "design": {"semiconductor": "diamond", "face": "(110)", "contact": "Ru2Si", "termination": "F"}, "name": "Ru₂Si on F-terminated diamond(110)", "semiconductor": "diamond", "semiconductor_face": "(110)", "contact": "Ru2Si", "contact_structure": "Co₂Si type", "contact_space_group": "Pnma", "spin": "none, so any magnetic order is left out", "terminating_element": "F", "segregated_element": null, "method": "Periodic cells of alternating semiconductor and contact, each with two interfaces and its own orientation of the contact, which takes the strain. The learned potential PET-MAD chose each cell's endings and arrangement. Our DFT code then relaxed all but the semiconductor's middle in r²SCAN (PAW, 480 eV). A barrier joins r²SCAN's Fermi level to the bulk's HSE06 band edges through the electrostatic potential in that middle, with spin–orbit coupling in the valence edge. It and the interface energy are means of the cell's two interfaces. The interface energy is against the bulk semiconductor and the strained contact, whose strain energy is the learned potential's, at the chemical potentials given, which are in the middle of any range that is left free, and against the pure element for any added atoms. That with no reservoir has each cell at the potentials that favour it least, of those that the two crystals allow. A relaxation has settled once its forces are under 0.12 eV/Å and the next step promises under 0.03 eV, or once they are under 0.35 eV/Å and two steps have gained under 0.03 eV.", "check_against_measurements": {"summary": "This method failed its comparison with measurements on such contacts. Against published hole barriers of 38 contacts on bare or terminated diamond, it was 0.62 eV off (root mean square), and 0.31 eV too high on average. The difference between two contacts or terminations was 0.66 eV off, which ties with the 0.67 eV of predicting none. Compounds and interface energies are unchecked. That comparison came before terminated faces were made to keep their order, and a rerun of most of those cases was no better. The calculated gap is 5.30 eV, against a measured 5.47 (as quoted by Baumann and Nemanich, Journal of Applied Physics 83, 2072, 1998). So these values are this method's, and aren't known to be a real contact's.", "properties": {}}, "notes": ["the interface energy includes the added atoms' binding, against their own gas or crystal, so it can be negative", "every interface is clean and at 0 K; the search lets the outer 3 to 4 Å of each crystal mix, which for a reactive metal can take up most or all of the contact, as that may be only 11 Å thick", "the search is short and can miss the lowest arrangement, and the barriers have no image lowering or band bending", "the k-mesh is shifted to leave out the zone's centre, so states at a band's very edge aren't sampled; a negative barrier means that the Fermi level lies in the band, and its size is rough", "VASP supplied the band edges' small steps from the k-mesh to the true extrema, and the spin–orbit shift", "each face has one terminating atom for each of its outer atoms, and the search favoured arrangements that keep that layer on it under the contact"], "caution": "Some of these results are doubtful; see the notes after them.", "electron_barrier_eV": 1.11, "hole_barrier_eV": 4.18, "hse06_band_gap_eV": 5.3, "interface_energy_J_per_m2": -2.96, "interface_energy_with_no_reservoir_J_per_m2": -2.68, "values_are": "means over the cells", "cells_without_a_result": 0, "barrier_standard_error_eV": 0.16, "barrier_standard_error_is": "from the 0.23 eV by which such a contact's cells usually scatter", "chemical_potentials_against_the_elements_eV": {"C": 0.0, "Ru": -0.3, "Si": -0.6}, "cells": [{"contact_face": "(010)", "contact_strains_percent": [-3.7, -4.3], "area_angstrom2": 35.9, "formula": "C112F16Ru29Si16", "electron_barrier_eV": 1.1, "hole_barrier_eV": 4.2, "interface_energy_J_per_m2": -2.6, "rough_electron_barriers_at_the_semiconductors_upper_and_lower_faces_from_the_field_in_its_middle_eV": [0.98, 1.21], "k_mesh": [6, 4, 1], "largest_force_eV_per_angstrom": 0.315, "relaxation_settled": false, "thickest_mixed_layer_angstrom": 0.0, "contact_atoms": 45, "contact_atoms_over_3.6_angstrom_from_the_semiconductors": 45, "structure_from_the_learned_potential": {"lattice_angstrom": [[5.035, 0.0, 0.0], [0.0, 7.121, 0.0], [-0.877, 2.639, 38.766]], "species": ["Ru", "Ru", "Ru", "Ru", "Si", "Si", "Ru", "Ru", "Si", "Si", "Ru", "Ru", "F", "F", "F", "F", "F", "F", "F", "F", "C", "C", "C", "C", "C", "C", "C", "C", "C", "C", "C", "C", "C", "C", "C", "C", "C", "C", "C", "C", "C", "C", "C", "C", "C", "C", "C", "C", "C", "C", "C", "C", "C", "C", "C", "C", "C", "C", "C", "C", "C", "C", "C", "C", "C", "C", "C", "C", "C", "C", "C", "C", "C", "C", "C", "C", "C", "C", "C", "C", "C", "C", "C", "C", "C", "C", "C", "C", "C", "C", "C", "C", "C", "C", "C", "C", "C", "C", "C", "C", "C", "C", "C", "C", "C", "C", "C", "C", "C", "C", "C", "C", "C", "C", "C", "C", "C", "C", "C", "C", "C", "C", "C", "C", "C", "C", "C", "C", "C", "C", "C", "C", "F", "F", "F", "F", "F", "F", "F", "F", "Ru", "Si", "Si", "Ru", "Si", "Ru", "Ru", "Ru", "Si", "Ru", "Si", "Ru", "Ru", "Si", "Ru", "Si", "Si", "Ru", "Ru", "Ru", "Ru", "Ru", "Si", "Ru", "Ru", "Si", "Ru", "Si", "Si", "Ru", "Ru", "Ru", "Ru"], "cartesian_positions_angstrom": [[0.557, 5.469, -15.525], [3.074, 0.803, -15.512], [2.278, 3.391, -15.566], [4.796, 2.878, -15.563], [3.236, 5.505, -15.476], [0.722, 0.769, -15.462], [4.749, 6.897, -13.49], [2.232, 6.484, -13.487], [1.223, 4.391, -13.5], [3.75, 1.878, -13.48], [3.841, 4.242, -13.429], [1.328, 2.035, -13.412], [3.784, 4.88, -10.666], [1.255, 1.332, -10.664], [1.241, 4.865, -10.647], [2.516, 6.742, -10.636], [3.798, 1.308, -10.627], [0.022, 6.72, -10.648], [5.022, 3.162, -10.618], [2.52, 3.18, -10.614], [3.778, 5.373, -9.39], [1.257, 1.809, -9.382], [2.515, 6.205, -9.385], [0.006, 6.202, -9.392], [1.261, 5.363, -9.387], [0.001, 2.642, -9.372], [2.515, 2.643, -9.365], [3.78, 1.815, -9.367], [1.258, 0.872, -8.188], [3.776, 4.435, -8.187], [5.034, 3.569, -8.177], [2.52, 0.01, -8.183], [2.516, 3.575, -8.177], [5.036, 0.002, -8.188], [1.256, 4.436, -8.18], [3.78, 0.872, -8.18], [1.259, 1.779, -6.93], [3.775, 5.338, -6.925], [-0.006, 2.664, -6.92], [2.522, 6.233, -6.922], [5.032, 6.23, -6.921], [2.518, 2.67, -6.925], [3.771, 1.773, -6.92], [1.26, 5.346, -6.923], [1.264, 0.889, -5.672], [3.78, 0.885, -5.665], [1.255, 4.448, -5.672], [3.776, 4.446, -5.67], [2.515, 3.564, -5.671], [5.04, 0.003, -5.668], [2.521, 7.123, -5.665], [5.033, 3.562, -5.67], [1.255, 1.781, -4.412], [1.261, 5.339, -4.413], [3.775, 1.782, -4.41], [3.78, 5.34, -4.413], [0.003, 6.23, -4.412], [2.515, 2.671, -4.412], [-0.002, 2.672, -4.412], [2.52, 6.227, -4.409], [0.0, 0.0, -3.147], [3.777, 4.451, -3.147], [0.0, 3.561, -3.147], [3.777, 0.89, -3.147], [2.518, 0.0, -3.147], [1.259, 4.451, -3.147], [2.518, 3.561, -3.147], [1.259, 0.89, -3.147], [1.259, 1.78, -1.888], [0.0, 6.231, -1.888], [1.259, 5.341, -1.888], [0.0, 2.67, -1.888], [3.777, 1.78, -1.888], [2.518, 6.231, -1.888], [3.777, 5.341, -1.888], [2.518, 2.67, -1.888], [2.518, 3.561, -0.629], [1.259, 0.89, -0.629], [2.518, 0.0, -0.629], [1.259, 4.451, -0.629], [0.0, 3.561, -0.629], [3.777, 0.89, -0.629], [0.0, 0.0, -0.629], [3.777, 4.451, -0.629], [3.777, 5.341, 0.629], [2.518, 2.67, 0.629], [3.777, 1.78, 0.629], [2.518, 6.231, 0.629], [1.259, 5.341, 0.629], [0.0, 2.67, 0.629], [1.259, 1.78, 0.629], [0.0, 6.231, 0.629], [0.0, 0.0, 1.888], [3.777, 4.451, 1.888], [0.0, 3.561, 1.888], [3.777, 0.89, 1.888], [2.518, 0.0, 1.888], [1.259, 4.451, 1.888], [2.518, 3.561, 1.888], [1.259, 0.89, 1.888], [1.259, 1.78, 3.147], [0.0, 6.231, 3.147], [1.259, 5.341, 3.147], [0.0, 2.67, 3.147], [3.777, 1.78, 3.147], [2.518, 6.231, 3.147], [3.777, 5.341, 3.147], [2.518, 2.67, 3.147], [3.775, 4.446, 4.409], [2.518, 7.127, 4.409], [0.007, 3.569, 4.4], [2.519, 3.562, 4.404], [1.266, 4.45, 4.416], [1.256, 0.884, 4.403], [3.779, 0.885, 4.404], [-0.001, -0.003, 4.396], [0.002, 2.661, 5.658], [3.774, 5.352, 5.67], [1.259, 5.364, 5.673], [-0.007, 6.229, 5.666], [3.781, 1.793, 5.665], [2.52, 6.224, 5.667], [1.261, 1.795, 5.664], [2.52, 2.654, 5.662], [0.003, 3.592, 6.847], [3.778, 4.417, 6.862], [0.006, 0.03, 6.874], [2.531, 0.025, 6.87], [1.271, 0.856, 6.855], [3.782, 0.861, 6.865], [1.262, 4.419, 6.859], [2.52, 3.587, 6.86], [-0.007, 3.051, 8.09], [2.543, 6.617, 8.123], [3.807, 4.909, 8.132], [5.044, 6.638, 8.124], [3.789, 1.354, 8.126], [1.266, 1.366, 8.113], [1.249, 4.94, 8.117], [2.531, 3.07, 8.153], [2.392, 3.405, 10.603], [4.944, 3.286, 10.89], [2.719, 1.197, 10.942], [1.29, 1.967, 12.706], [2.884, 4.498, 12.67], [3.833, 2.391, 12.782], [2.957, 6.84, 12.721], [0.492, 4.656, 12.748], [0.317, 6.993, 12.842], [1.415, 6.043, 14.942], [2.36, 1.038, 14.796], [3.923, 5.502, 14.892], [4.722, 0.986, 14.872], [4.879, 3.395, 14.83], [2.188, 3.445, 14.815], [0.374, 6.901, 16.989], [2.882, 4.637, 16.942], [1.303, 1.926, 16.935], [3.06, 7.035, 16.956], [3.815, 2.5, 16.945], [0.535, 4.506, 16.961], [1.423, 6.044, 19.053], [2.347, 1.073, 19.048], [3.937, 5.502, 19.044], [4.712, 0.981, 19.054], [4.861, 3.355, 19.055], [2.192, 3.45, 19.049], [0.373, 6.898, 21.123], [2.89, 4.651, 21.126], [1.297, 1.925, 21.166], [3.054, 7.039, 21.146], [3.815, 2.506, 21.17], [0.536, 4.509, 21.151]]}, "structure_relaxed_in_r2scan": {"lattice_angstrom": [[5.035, 0.0, 0.0], [0.0, 7.121, 0.0], [-0.861, 2.727, 40.013]], "species": ["Ru", "Ru", "Ru", "Ru", "Si", "Si", "Ru", "Ru", "Si", "Si", "Ru", "Ru", "F", "F", "F", "F", "F", "F", "F", "F", "C", "C", "C", "C", "C", "C", "C", "C", "C", "C", "C", "C", "C", "C", "C", "C", "C", "C", "C", "C", "C", "C", "C", "C", "C", "C", "C", "C", "C", "C", "C", "C", "C", "C", "C", "C", "C", "C", "C", "C", "C", "C", "C", "C", "C", "C", "C", "C", "C", "C", "C", "C", "C", "C", "C", "C", "C", "C", "C", "C", "C", "C", "C", "C", "C", "C", "C", "C", "C", "C", "C", "C", "C", "C", "C", "C", "C", "C", "C", "C", "C", "C", "C", "C", "C", "C", "C", "C", "C", "C", "C", "C", "C", "C", "C", "C", "C", "C", "C", "C", "C", "C", "C", "C", "C", "C", "C", "C", "C", "C", "C", "C", "F", "F", "F", "F", "F", "F", "F", "F", "Ru", "Si", "Si", "Ru", "Si", "Ru", "Ru", "Ru", "Si", "Ru", "Si", "Ru", "Ru", "Si", "Ru", "Si", "Si", "Ru", "Ru", "Ru", "Ru", "Ru", "Si", "Ru", "Ru", "Si", "Ru", "Si", "Si", "Ru", "Ru", "Ru", "Ru"], "cartesian_positions_angstrom": [[0.555, 5.422, -16.338], [3.072, 0.764, -16.336], [2.205, 3.349, -16.361], [4.722, 2.834, -16.36], [3.221, 5.451, -16.331], [0.704, 0.734, -16.329], [4.747, 6.821, -14.318], [2.23, 6.486, -14.318], [1.207, 4.388, -14.212], [3.723, 1.797, -14.206], [3.799, 4.202, -14.261], [1.281, 1.984, -14.258], [3.78, 4.854, -10.616], [1.267, 1.291, -10.618], [1.269, 4.832, -10.611], [2.519, 6.685, -10.635], [3.781, 1.289, -10.616], [-0.011, 6.696, -10.633], [5.028, 3.138, -10.631], [2.51, 3.128, -10.632], [3.778, 5.367, -9.377], [1.257, 1.805, -9.379], [2.517, 6.198, -9.383], [0.002, 6.202, -9.384], [1.259, 5.361, -9.378], [-0.001, 2.643, -9.383], [2.517, 2.639, -9.382], [3.777, 1.805, -9.379], [1.259, 0.878, -8.18], [3.776, 4.439, -8.178], [5.036, 3.576, -8.183], [2.518, 0.012, -8.185], [2.518, 3.573, -8.183], [5.034, 0.016, -8.185], [1.26, 4.438, -8.177], [3.775, 0.88, -8.178], [1.258, 1.782, -6.924], [3.777, 5.347, -6.925], [0.0, 2.673, -6.924], [2.518, 6.235, -6.923], [5.035, 6.237, -6.924], [2.517, 2.671, -6.924], [3.776, 1.784, -6.922], [1.258, 5.347, -6.924], [1.26, 0.893, -5.665], [3.776, 0.892, -5.666], [1.258, 4.453, -5.669], [3.776, 4.454, -5.669], [2.518, 3.563, -5.665], [5.036, 0.003, -5.662], [2.518, 7.123, -5.662], [5.034, 3.564, -5.665], [1.259, 1.781, -4.405], [1.259, 5.339, -4.407], [3.777, 1.78, -4.406], [3.777, 5.34, -4.407], [0.0, 6.23, -4.406], [2.518, 2.671, -4.407], [-0.0, 2.672, -4.407], [2.517, 6.23, -4.405], [0.0, 0.0, -3.147], [3.777, 4.451, -3.147], [0.0, 3.561, -3.147], [3.777, 0.89, -3.147], [2.518, 0.0, -3.147], [1.259, 4.451, -3.147], [2.518, 3.561, -3.147], [1.259, 0.89, -3.147], [1.259, 1.78, -1.888], [0.0, 6.231, -1.888], [1.259, 5.341, -1.888], [0.0, 2.67, -1.888], [3.777, 1.78, -1.888], [2.518, 6.231, -1.888], [3.777, 5.341, -1.888], [2.518, 2.67, -1.888], [2.518, 3.561, -0.629], [1.259, 0.89, -0.629], [2.518, 0.0, -0.629], [1.259, 4.451, -0.629], [0.0, 3.561, -0.629], [3.777, 0.89, -0.629], [0.0, 0.0, -0.629], [3.777, 4.451, -0.629], [3.777, 5.341, 0.629], [2.518, 2.67, 0.629], [3.777, 1.78, 0.629], [2.518, 6.231, 0.629], [1.259, 5.341, 0.629], [0.0, 2.67, 0.629], [1.259, 1.78, 0.629], [0.0, 6.231, 0.629], [0.0, 0.0, 1.888], [3.777, 4.451, 1.888], [0.0, 3.561, 1.888], [3.777, 0.89, 1.888], [2.518, 0.0, 1.888], [1.259, 4.451, 1.888], [2.518, 3.561, 1.888], [1.259, 0.89, 1.888], [1.259, 1.78, 3.147], [0.0, 6.231, 3.147], [1.259, 5.341, 3.147], [0.0, 2.67, 3.147], [3.777, 1.78, 3.147], [2.518, 6.231, 3.147], [3.777, 5.341, 3.147], [2.518, 2.67, 3.147], [3.777, 4.451, 4.407], [2.518, 7.123, 4.403], [-0.0, 3.56, 4.404], [2.517, 3.563, 4.405], [1.258, 4.451, 4.407], [1.259, 0.888, 4.405], [3.777, 0.889, 4.404], [-0.0, -0.0, 4.405], [-0.0, 2.657, 5.658], [3.775, 5.358, 5.664], [1.259, 5.354, 5.667], [0.0, 6.219, 5.663], [3.777, 1.791, 5.664], [2.515, 6.221, 5.66], [1.26, 1.796, 5.66], [2.52, 2.658, 5.662], [0.0, 3.586, 6.852], [3.777, 4.421, 6.861], [0.0, 0.029, 6.858], [2.518, 0.027, 6.857], [1.26, 0.861, 6.858], [3.776, 0.862, 6.865], [1.258, 4.423, 6.867], [2.517, 3.587, 6.861], [0.001, 3.054, 8.083], [2.52, 6.626, 8.093], [3.78, 4.916, 8.113], [5.032, 6.639, 8.097], [3.771, 1.356, 8.116], [1.267, 1.348, 8.11], [1.257, 4.927, 8.118], [2.511, 3.067, 8.107], [2.374, 3.533, 11.112], [4.95, 3.383, 11.306], [2.684, 1.308, 11.378], [1.308, 2.057, 13.176], [2.877, 4.54, 13.215], [3.875, 2.424, 13.207], [2.944, 6.897, 13.13], [0.463, 4.711, 13.198], [0.312, 7.076, 13.272], [1.373, 6.056, 15.364], [2.355, 1.034, 15.201], [3.879, 5.569, 15.34], [4.73, 1.043, 15.333], [4.851, 3.461, 15.274], [2.187, 3.438, 15.283], [0.376, 6.948, 17.422], [2.886, 4.668, 17.392], [1.325, 1.978, 17.387], [3.036, 7.085, 17.379], [3.836, 2.523, 17.398], [0.518, 4.548, 17.394], [1.392, 6.07, 19.479], [2.331, 1.095, 19.499], [3.904, 5.57, 19.469], [4.708, 1.033, 19.49], [4.838, 3.422, 19.496], [2.182, 3.484, 19.488], [0.374, 6.973, 21.551], [2.891, 4.664, 21.548], [1.326, 1.996, 21.601], [3.035, 7.055, 21.581], [3.843, 2.521, 21.602], [0.513, 4.582, 21.58]]}}, {"contact_face": "(100)", "contact_strains_percent": [-3.7, -5.7], "area_angstrom2": 53.8, "formula": "C180F24Ru40Si24", "electron_barrier_eV": 1.13, "hole_barrier_eV": 4.17, "interface_energy_J_per_m2": -3.32, "k_mesh": [4, 4, 1], "largest_force_eV_per_angstrom": 0.181, "relaxation_settled": true, "thickest_mixed_layer_angstrom": 0.0, "contact_atoms": 64, "contact_atoms_over_3.6_angstrom_from_the_semiconductors": 64, "structure_from_the_learned_potential": {"lattice_angstrom": [[0.0, 7.121, 0.0], [-7.553, 0.0, 0.0], [0.555, 2.046, 39.783]], "species": ["Si", "Si", "Si", "Si", "Ru", "Ru", "Ru", "Ru", "Ru", "Ru", "Ru", "Ru", "Si", "Si", "Si", "Si", "F", "F", "F", "F", "F", "F", "F", "F", "F", "F", "F", "F", "C", "C", "C", "C", "C", "C", "C", "C", "C", "C", "C", "C", "C", "C", "C", "C", "C", "C", "C", "C", "C", "C", "C", "C", "C", "C", "C", "C", "C", "C", "C", "C", "C", "C", "C", "C", "C", "C", "C", "C", "C", "C", "C", "C", "C", "C", "C", "C", "C", "C", "C", "C", "C", "C", "C", "C", "C", "C", "C", "C", "C", "C", "C", "C", "C", "C", "C", "C", "C", "C", "C", "C", "C", "C", "C", "C", "C", "C", "C", "C", "C", "C", "C", "C", "C", "C", "C", "C", "C", "C", "C", "C", "C", "C", "C", "C", "C", "C", "C", "C", "C", "C", "C", "C", "C", "C", "C", "C", "C", "C", "C", "C", "C", "C", "C", "C", "C", "C", "C", "C", "C", "C", "C", "C", "C", "C", "C", "C", "C", "C", "C", "C", "C", "C", "C", "C", "C", "C", "C", "C", "C", "C", "C", "C", "C", "C", "C", "C", "C", "C", "C", "C", "C", "C", "C", "C", "C", "C", "C", "C", "C", "C", "C", "C", "C", "C", "C", "C", "C", "C", "C", "C", "C", "C", "C", "C", "C", "C", "C", "C", "F", "F", "F", "F", "F", "F", "F", "F", "F", "F", "F", "F", "Si", "Si", "Si", "Si", "Ru", "Ru", "Ru", "Ru", "Ru", "Ru", "Ru", "Ru", "Si", "Si", "Si", "Si", "Ru", "Ru", "Ru", "Ru", "Ru", "Ru", "Ru", "Ru", "Si", "Si", "Si", "Si", "Ru", "Ru", "Ru", "Ru", "Ru", "Ru", "Ru", "Ru", "Si", "Si", "Si", "Si", "Ru", "Ru", "Ru", "Ru", "Ru", "Ru", "Ru", "Ru"], "cartesian_positions_angstrom": [[-0.592, 1.793, -14.831], [-4.369, 1.795, -14.826], [-6.26, 5.315, -14.864], [-2.482, 5.307, -14.847], [-2.482, 0.45, -14.359], [-6.258, 0.47, -14.315], [-2.48, 3.256, -13.551], [-6.26, 3.222, -13.521], [-4.384, 5.723, -13.232], [-0.579, 5.722, -13.231], [-0.689, 1.279, -12.478], [-4.276, 1.278, -12.477], [-4.373, 3.655, -12.206], [-0.592, 3.656, -12.201], [-2.484, 6.773, -12.136], [-6.262, 7.081, -12.086], [-1.255, 1.343, -9.399], [-6.306, 4.896, -9.403], [-3.791, 4.913, -9.392], [-3.768, 1.346, -9.391], [-1.257, 4.906, -9.391], [-6.292, 1.346, -9.391], [-2.521, 3.061, -9.371], [-5.033, 3.045, -9.35], [-0.008, 3.048, -9.362], [-0.0, 6.609, -9.348], [-5.046, 6.611, -9.357], [-2.517, 6.607, -9.365], [-1.258, 0.861, -8.131], [-1.258, 4.42, -8.125], [-3.78, 4.418, -8.126], [-6.3, 4.424, -8.131], [-3.777, 0.856, -8.124], [-2.518, 3.585, -8.123], [-6.294, 0.859, -8.123], [-7.557, 3.586, -8.121], [-7.553, 0.028, -8.108], [-5.041, 3.586, -8.111], [-5.037, 0.023, -8.116], [-2.515, 0.023, -8.114], [-3.775, 5.357, -6.924], [-1.256, 1.794, -6.927], [-3.775, 1.799, -6.93], [-6.299, 5.36, -6.927], [-1.253, 5.353, -6.926], [-2.513, 2.655, -6.927], [-7.556, 6.218, -6.919], [-6.292, 1.8, -6.923], [-5.032, 2.654, -6.918], [-2.509, 6.212, -6.922], [-5.035, 6.216, -6.922], [0.002, 2.657, -6.925], [-3.777, 4.444, -5.66], [-1.257, 0.883, -5.665], [-1.26, 4.45, -5.664], [0.002, 0.001, -5.66], [-7.555, 3.566, -5.665], [-2.516, 3.559, -5.664], [-6.293, 4.448, -5.664], [-5.039, 3.559, -5.66], [-3.778, 0.887, -5.664], [-6.295, 0.886, -5.664], [-5.038, -0.002, -5.659], [-2.52, -0.002, -5.665], [-1.255, 1.779, -4.404], [-7.553, 6.24, -4.403], [-2.517, 2.668, -4.401], [-1.252, 5.34, -4.404], [-7.551, 2.67, -4.408], [-3.775, 5.339, -4.404], [-3.775, 1.781, -4.404], [-6.299, 5.343, -4.403], [-5.03, 2.669, -4.402], [-5.034, 6.231, -4.399], [-2.514, 6.23, -4.403], [-6.291, 1.784, -4.405], [0.0, 0.0, -3.147], [-1.259, 4.451, -3.147], [0.0, 3.561, -3.147], [-1.259, 0.89, -3.147], [-5.036, 0.0, -3.147], [-6.294, 4.451, -3.147], [-5.036, 3.561, -3.147], [-6.294, 0.89, -3.147], [-2.518, 0.0, -3.147], [-3.777, 4.451, -3.147], [-2.518, 3.561, -3.147], [-3.777, 0.89, -3.147], [-6.294, 1.78, -1.888], [0.0, 6.231, -1.888], [-6.294, 5.341, -1.888], [0.0, 2.67, -1.888], [-3.777, 1.78, -1.888], [-5.036, 6.231, -1.888], [-3.777, 5.341, -1.888], [-5.036, 2.67, -1.888], [-1.259, 1.78, -1.888], [-2.518, 6.231, -1.888], [-1.259, 5.341, -1.888], [-2.518, 2.67, -1.888], [-5.036, 3.561, -0.629], [-6.294, 0.89, -0.629], [-5.036, 0.0, -0.629], [-6.294, 4.451, -0.629], [-2.518, 3.561, -0.629], [-3.777, 0.89, -0.629], [-2.518, 0.0, -0.629], [-3.777, 4.451, -0.629], [0.0, 3.561, -0.629], [-1.259, 0.89, -0.629], [0.0, 0.0, -0.629], [-1.259, 4.451, -0.629], [-3.777, 5.341, 0.629], [-5.036, 2.67, 0.629], [-3.777, 1.78, 0.629], [-5.036, 6.231, 0.629], [-1.259, 5.341, 0.629], [-2.518, 2.67, 0.629], [-1.259, 1.78, 0.629], [-2.518, 6.231, 0.629], [-6.294, 5.341, 0.629], [-7.553, 2.67, 0.629], [-6.294, 1.78, 0.629], [-7.553, 6.231, 0.629], [-2.518, 0.0, 1.888], [-3.777, 4.451, 1.888], [-2.518, 3.561, 1.888], [-3.777, 0.89, 1.888], [0.0, 0.0, 1.888], [-1.259, 4.451, 1.888], [0.0, 3.561, 1.888], [-1.259, 0.89, 1.888], [-5.036, 0.0, 1.888], [-6.294, 4.451, 1.888], [-5.036, 3.561, 1.888], [-6.294, 0.89, 1.888], [-1.259, 1.78, 3.147], [-2.518, 6.231, 3.147], [-1.259, 5.341, 3.147], [-2.518, 2.67, 3.147], [-6.294, 1.78, 3.147], [-7.553, 6.231, 3.147], [-6.294, 5.341, 3.147], [-7.553, 2.67, 3.147], [-3.777, 1.78, 3.147], [-5.036, 6.231, 3.147], [-3.777, 5.341, 3.147], [-5.036, 2.67, 3.147], [-2.517, 3.564, 4.401], [-3.776, 0.89, 4.404], [-1.26, 4.452, 4.4], [-5.036, 3.566, 4.402], [-6.292, 0.891, 4.404], [0.002, 0.004, 4.399], [-6.296, 4.455, 4.403], [-5.034, 0.002, 4.404], [0.0, 3.563, 4.403], [-2.518, 0.002, 4.403], [-1.259, 0.89, 4.403], [-3.775, 4.453, 4.403], [-1.262, 5.344, 5.66], [-0.001, 6.23, 5.66], [-2.517, 2.673, 5.662], [-5.035, 2.673, 5.662], [-3.779, 5.348, 5.661], [0.001, 2.671, 5.664], [-5.038, 6.231, 5.663], [-6.291, 1.786, 5.661], [-6.294, 5.346, 5.661], [-2.519, 6.231, 5.663], [-3.776, 1.789, 5.66], [-1.26, 1.784, 5.663], [-2.518, 3.567, 6.919], [-6.293, 0.89, 6.92], [-5.035, 3.562, 6.922], [-6.294, 4.449, 6.92], [-0.002, 3.566, 6.922], [-5.038, 7.125, 6.919], [-2.52, 0.009, 6.919], [-3.776, 4.452, 6.922], [-1.259, 4.452, 6.92], [-3.78, 0.894, 6.923], [-1.26, 0.891, 6.922], [-0.001, 7.128, 6.92], [-5.034, 2.662, 8.183], [-0.002, 2.662, 8.179], [-1.258, 5.36, 8.178], [-7.552, 6.222, 8.177], [-2.52, 2.66, 8.178], [-1.259, 1.798, 8.179], [-5.033, 6.224, 8.182], [-3.778, 1.799, 8.185], [-2.52, 6.221, 8.179], [-6.292, 5.361, 8.181], [-3.78, 5.359, 8.184], [-6.293, 1.799, 8.18], [-0.001, 3.595, 9.371], [-2.519, 3.596, 9.375], [-5.035, 3.592, 9.377], [-6.294, 4.426, 9.377], [-7.55, 0.028, 9.377], [-5.032, 0.034, 9.379], [-1.258, 4.427, 9.374], [-2.517, 0.031, 9.379], [-1.256, 0.861, 9.374], [-6.291, 0.864, 9.383], [-3.774, 0.869, 9.388], [-3.778, 4.425, 9.38], [-0.005, 3.073, 10.622], [-5.03, 3.074, 10.627], [-5.036, 6.628, 10.627], [-2.509, 3.078, 10.628], [0.004, 6.642, 10.634], [-2.502, 6.636, 10.632], [-1.256, 1.373, 10.628], [-1.263, 4.935, 10.627], [-6.303, 4.931, 10.633], [-6.294, 1.378, 10.632], [-3.769, 1.363, 10.65], [-3.779, 4.936, 10.637], [-7.591, 4.086, 13.318], [-3.814, 4.398, 13.376], [-1.922, 0.387, 13.433], [-5.701, 0.389, 13.44], [-5.608, 2.764, 13.713], [-2.02, 2.764, 13.711], [-1.908, 5.443, 14.456], [-5.72, 5.442, 14.461], [-7.591, 0.825, 14.761], [-3.812, 0.789, 14.788], [-7.592, 3.569, 15.55], [-3.816, 3.586, 15.595], [-3.814, 5.855, 16.077], [-7.591, 5.848, 16.098], [-5.704, 2.246, 16.067], [-1.926, 2.245, 16.064], [-1.922, 7.084, 16.703], [-5.709, 7.086, 16.705], [-1.91, 4.284, 17.543], [-5.719, 4.288, 17.54], [-3.813, 1.774, 17.67], [-7.593, 1.788, 17.666], [-3.813, 6.108, 18.444], [-7.592, 6.119, 18.46], [-3.815, 3.83, 18.991], [-7.59, 3.836, 19.013], [-1.928, 0.286, 19.073], [-5.699, 0.281, 19.077], [-1.928, 2.556, 19.659], [-5.703, 2.554, 19.65], [-1.928, 5.34, 20.437], [-5.7, 5.334, 20.433], [-3.812, 0.743, 20.582], [-7.592, 0.75, 20.586], [-3.816, 3.524, 21.358], [-7.594, 3.527, 21.366], [-3.812, 5.795, 21.945], [-7.594, 5.8, 21.941], [-1.927, 2.254, 22.026], [-5.705, 2.248, 22.004], [-1.929, 7.092, 22.573], [-5.703, 7.082, 22.559], [-1.929, 4.312, 23.348], [-5.7, 4.298, 23.351], [-3.831, 1.8, 23.476], [-7.577, 1.796, 23.478], [-3.823, 6.119, 24.316], [-7.587, 6.117, 24.313]]}, "structure_relaxed_in_r2scan": {"lattice_angstrom": [[0.0, 7.121, 0.0], [-7.553, 0.0, 0.0], [0.553, 2.081, 40.956]], "species": ["Si", "Si", "Si", "Si", "Ru", "Ru", "Ru", "Ru", "Ru", "Ru", "Ru", "Ru", "Si", "Si", "Si", "Si", "F", "F", "F", "F", "F", "F", "F", "F", "F", "F", "F", "F", "C", "C", "C", "C", "C", "C", "C", "C", "C", "C", "C", "C", "C", "C", "C", "C", "C", "C", "C", "C", "C", "C", "C", "C", "C", "C", "C", "C", "C", "C", "C", "C", "C", "C", "C", "C", "C", "C", "C", "C", "C", "C", "C", "C", "C", "C", "C", "C", "C", "C", "C", "C", "C", "C", "C", "C", "C", "C", "C", "C", "C", "C", "C", "C", "C", "C", "C", "C", "C", "C", "C", "C", "C", "C", "C", "C", "C", "C", "C", "C", "C", "C", "C", "C", "C", "C", "C", "C", "C", "C", "C", "C", "C", "C", "C", "C", "C", "C", "C", "C", "C", "C", "C", "C", "C", "C", "C", "C", "C", "C", "C", "C", "C", "C", "C", "C", "C", "C", "C", "C", "C", "C", "C", "C", "C", "C", "C", "C", "C", "C", "C", "C", "C", "C", "C", "C", "C", "C", "C", "C", "C", "C", "C", "C", "C", "C", "C", "C", "C", "C", "C", "C", "C", "C", "C", "C", "C", "C", "C", "C", "C", "C", "C", "C", "C", "C", "C", "C", "C", "C", "C", "C", "C", "C", "C", "C", "C", "C", "C", "C", "F", "F", "F", "F", "F", "F", "F", "F", "F", "F", "F", "F", "Si", "Si", "Si", "Si", "Ru", "Ru", "Ru", "Ru", "Ru", "Ru", "Ru", "Ru", "Si", "Si", "Si", "Si", "Ru", "Ru", "Ru", "Ru", "Ru", "Ru", "Ru", "Ru", "Si", "Si", "Si", "Si", "Ru", "Ru", "Ru", "Ru", "Ru", "Ru", "Ru", "Ru", "Si", "Si", "Si", "Si", "Ru", "Ru", "Ru", "Ru", "Ru", "Ru", "Ru", "Ru"], "cartesian_positions_angstrom": [[-0.59, 1.772, -15.377], [-4.366, 1.772, -15.377], [-6.254, 5.314, -15.46], [-2.478, 5.314, -15.462], [-2.478, 0.457, -14.879], [-6.254, 0.457, -14.882], [-2.478, 3.244, -14.097], [-6.254, 3.247, -14.098], [-4.365, 5.72, -13.798], [-0.591, 5.721, -13.798], [-0.585, 1.307, -13.015], [-4.371, 1.307, -13.015], [-4.365, 3.672, -12.77], [-0.59, 3.672, -12.771], [-2.478, 6.939, -12.671], [-6.254, 6.922, -12.674], [-1.264, 1.348, -9.379], [-6.298, 4.913, -9.377], [-3.783, 4.911, -9.379], [-3.778, 1.348, -9.375], [-1.26, 4.91, -9.381], [-6.29, 1.353, -9.377], [-2.52, 3.06, -9.351], [-5.031, 3.062, -9.348], [0.005, 3.062, -9.355], [0.003, 6.623, -9.351], [-5.031, 6.618, -9.35], [-2.517, 6.622, -9.346], [-1.258, 0.862, -8.127], [-1.259, 4.42, -8.129], [-3.777, 4.423, -8.127], [-6.296, 4.421, -8.126], [-3.776, 0.861, -8.124], [-2.519, 3.585, -8.118], [-6.293, 0.862, -8.127], [-7.554, 3.584, -8.12], [-7.552, 0.028, -8.119], [-5.035, 3.587, -8.115], [-5.034, 0.025, -8.118], [-2.517, 0.027, -8.114], [-3.775, 5.355, -6.924], [-1.26, 1.792, -6.924], [-3.777, 1.792, -6.922], [-6.294, 5.355, -6.926], [-1.257, 5.352, -6.927], [-2.518, 2.659, -6.919], [-7.553, 6.223, -6.922], [-6.295, 1.792, -6.924], [-5.036, 2.659, -6.918], [-2.515, 6.22, -6.919], [-5.034, 6.221, -6.919], [-0.001, 2.659, -6.92], [-3.775, 4.451, -5.665], [-1.258, 0.888, -5.665], [-1.259, 4.451, -5.666], [-0.0, -0.002, -5.66], [-7.554, 3.559, -5.662], [-2.517, 3.561, -5.662], [-6.296, 4.451, -5.665], [-5.036, 3.562, -5.661], [-3.776, 0.888, -5.662], [-6.295, 0.887, -5.665], [-5.035, -0.0, -5.661], [-2.518, -0.0, -5.662], [-1.259, 1.78, -4.407], [-7.553, 6.23, -4.403], [-2.517, 2.67, -4.405], [-1.258, 5.34, -4.406], [-7.553, 2.669, -4.404], [-3.777, 5.342, -4.406], [-3.776, 1.781, -4.406], [-6.294, 5.341, -4.406], [-5.034, 2.67, -4.405], [-5.036, 6.23, -4.404], [-2.517, 6.23, -4.405], [-6.293, 1.78, -4.407], [0.0, 0.0, -3.147], [-1.259, 4.451, -3.147], [0.0, 3.561, -3.147], [-1.259, 0.89, -3.147], [-5.036, 0.0, -3.147], [-6.294, 4.451, -3.147], [-5.036, 3.561, -3.147], [-6.294, 0.89, -3.147], [-2.518, 0.0, -3.147], [-3.777, 4.451, -3.147], [-2.518, 3.561, -3.147], [-3.777, 0.89, -3.147], [-6.294, 1.78, -1.888], [0.0, 6.231, -1.888], [-6.294, 5.341, -1.888], [0.0, 2.67, -1.888], [-3.777, 1.78, -1.888], [-5.036, 6.231, -1.888], [-3.777, 5.341, -1.888], [-5.036, 2.67, -1.888], [-1.259, 1.78, -1.888], [-2.518, 6.231, -1.888], [-1.259, 5.341, -1.888], [-2.518, 2.67, -1.888], [-5.036, 3.561, -0.629], [-6.294, 0.89, -0.629], [-5.036, 0.0, -0.629], [-6.294, 4.451, -0.629], [-2.518, 3.561, -0.629], [-3.777, 0.89, -0.629], [-2.518, 0.0, -0.629], [-3.777, 4.451, -0.629], [0.0, 3.561, -0.629], [-1.259, 0.89, -0.629], [0.0, 0.0, -0.629], [-1.259, 4.451, -0.629], [-3.777, 5.341, 0.629], [-5.036, 2.67, 0.629], [-3.777, 1.78, 0.629], [-5.036, 6.231, 0.629], [-1.259, 5.341, 0.629], [-2.518, 2.67, 0.629], [-1.259, 1.78, 0.629], [-2.518, 6.231, 0.629], [-6.294, 5.341, 0.629], [-7.553, 2.67, 0.629], [-6.294, 1.78, 0.629], [-7.553, 6.231, 0.629], [-2.518, 0.0, 1.888], [-3.777, 4.451, 1.888], [-2.518, 3.561, 1.888], [-3.777, 0.89, 1.888], [0.0, 0.0, 1.888], [-1.259, 4.451, 1.888], [0.0, 3.561, 1.888], [-1.259, 0.89, 1.888], [-5.036, 0.0, 1.888], [-6.294, 4.451, 1.888], [-5.036, 3.561, 1.888], [-6.294, 0.89, 1.888], [-1.259, 1.78, 3.147], [-2.518, 6.231, 3.147], [-1.259, 5.341, 3.147], [-2.518, 2.67, 3.147], [-6.294, 1.78, 3.147], [-7.553, 6.231, 3.147], [-6.294, 5.341, 3.147], [-7.553, 2.67, 3.147], [-3.777, 1.78, 3.147], [-5.036, 6.231, 3.147], [-3.777, 5.341, 3.147], [-5.036, 2.67, 3.147], [-2.519, 3.561, 4.405], [-3.776, 0.89, 4.406], [-1.26, 4.452, 4.408], [-5.035, 3.56, 4.406], [-6.294, 0.889, 4.404], [0.0, -0.002, 4.407], [-6.293, 4.453, 4.407], [-5.035, -0.001, 4.407], [0.0, 3.562, 4.406], [-2.517, -0.001, 4.407], [-1.258, 0.89, 4.405], [-3.777, 4.452, 4.406], [-1.259, 5.343, 5.666], [0.0, 6.232, 5.666], [-2.516, 2.671, 5.664], [-5.036, 2.67, 5.665], [-3.777, 5.341, 5.665], [0.001, 2.671, 5.664], [-5.035, 6.231, 5.665], [-6.294, 1.779, 5.662], [-6.295, 5.342, 5.666], [-2.519, 6.231, 5.666], [-3.776, 1.781, 5.665], [-1.258, 1.781, 5.663], [-2.517, 3.561, 6.921], [-6.293, 0.891, 6.921], [-5.035, 3.561, 6.923], [-6.293, 4.45, 6.923], [0.001, 3.562, 6.921], [-5.036, 7.121, 6.923], [-2.518, 0.001, 6.923], [-3.776, 4.45, 6.922], [-1.258, 4.449, 6.92], [-3.777, 0.89, 6.923], [-1.259, 0.89, 6.92], [0.001, 7.124, 6.922], [-5.036, 2.658, 8.181], [-0.0, 2.658, 8.178], [-1.258, 5.355, 8.176], [-7.55, 6.218, 8.179], [-2.518, 2.658, 8.178], [-1.26, 1.793, 8.176], [-5.033, 6.22, 8.183], [-3.777, 1.794, 8.18], [-2.519, 6.218, 8.18], [-6.291, 5.352, 8.181], [-3.777, 5.351, 8.18], [-6.295, 1.792, 8.179], [-0.0, 3.59, 9.376], [-2.518, 3.588, 9.377], [-5.036, 3.586, 9.382], [-6.294, 4.423, 9.379], [-7.551, 0.028, 9.38], [-5.034, 0.029, 9.382], [-1.26, 4.425, 9.374], [-2.518, 0.027, 9.381], [-1.258, 0.861, 9.373], [-6.293, 0.864, 9.379], [-3.776, 0.864, 9.378], [-3.778, 4.422, 9.377], [0.0, 3.089, 10.621], [-5.031, 3.082, 10.626], [-5.033, 6.65, 10.629], [-2.512, 3.087, 10.622], [0.002, 6.653, 10.629], [-2.512, 6.652, 10.63], [-1.26, 1.374, 10.612], [-1.263, 4.937, 10.614], [-6.296, 4.933, 10.62], [-6.299, 1.376, 10.619], [-3.776, 1.382, 10.616], [-3.782, 4.935, 10.616], [-7.59, 4.24, 13.85], [-3.813, 4.224, 13.847], [-1.926, 0.37, 13.948], [-5.7, 0.37, 13.947], [-5.706, 2.734, 14.19], [-1.92, 2.734, 14.19], [-1.926, 5.441, 14.973], [-5.7, 5.441, 14.973], [-7.59, 0.793, 15.274], [-3.814, 0.797, 15.274], [-7.59, 3.584, 16.056], [-3.813, 3.584, 16.054], [-3.813, 5.848, 16.636], [-7.59, 5.848, 16.633], [-5.702, 2.269, 16.551], [-1.925, 2.269, 16.55], [-1.925, 7.121, 17.23], [-5.702, 7.12, 17.23], [-1.926, 4.287, 18.05], [-5.701, 4.287, 18.05], [-3.813, 1.826, 18.169], [-7.59, 1.824, 18.169], [-3.813, 6.134, 18.983], [-7.59, 6.133, 18.981], [-3.813, 3.852, 19.555], [-7.59, 3.852, 19.554], [-1.925, 0.31, 19.599], [-5.702, 0.311, 19.598], [-1.925, 2.572, 20.2], [-5.702, 2.572, 20.2], [-1.925, 5.403, 20.988], [-5.702, 5.404, 20.989], [-3.813, 0.715, 21.139], [-7.59, 0.714, 21.139], [-3.813, 3.547, 21.927], [-7.59, 3.547, 21.926], [-3.813, 5.809, 22.531], [-7.59, 5.808, 22.532], [-1.925, 2.265, 22.572], [-5.702, 2.265, 22.572], [-1.925, 7.106, 23.147], [-5.702, 7.107, 23.148], [-1.925, 4.29, 23.956], [-5.702, 4.29, 23.956], [-3.813, 1.837, 24.08], [-7.59, 1.838, 24.079], [-3.813, 6.121, 24.9], [-7.59, 6.122, 24.9]]}}], "notes_on_the_results": {"notes": ["the relaxation of cell 1 stopped before it had settled, so those values aren't a fully relaxed interface's", "the search could add or remove atoms at the chemical potentials given, as if from a reservoir, and the interface energy includes what that gained; had the two crystals been their only source, with pure elements left over, the same cells would give −2.68 J/m², or less if those elements reacted in turn"]}, "run_times": ["structure search with the learned potential PET-MAD, 2 runs (173 to 268 atoms): 1,571 to 2,695 s each on 16 vCPUs (AMD EPYC).", "r²SCAN relaxation in our DFT code, 2 runs (173 to 268 atoms): 675 to 1,216 s each on 16 vCPUs (AMD EPYC, Intel Xeon).", "r²SCAN single point in our DFT code, 2 runs (173 to 268 atoms): 455 to 1,540 s each on 16 vCPUs (AMD EPYC, Intel Xeon)."]}